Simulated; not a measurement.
{"formula": "SrRhAs2", "space_group": "Cmcm", "property": "Bader charges", "method": {"name": "r²SCAN, with Bader's analysis of the density", "program": "our DFT code", "known_error": "In our tests on over 100 crystals, our DFT code's and VASP's mean charges of an element differed by 0.01 e in the median, and by about 0.3 e at most, in perchlorates, where our DFT code's match a calculation with all the electrons."}, "notes": ["Sites are numbered by element in the order of the structure's list, and are given only where an element's atoms differ by 0.05 e or more.", "A Bader charge is not an oxidation state: in a salt it's usually smaller, and in an alloy it also counts how the atoms share the space.", "Our own script averages the atoms' charges, and gives any maximum of the density on a bond between two like atoms of a non-metal or metalloid to those atoms.", "Electrons between the atoms, as in an electride, count as an atom's unless the density has a maximum there."], "values": {"mean_charges_e": {"Sr": 1.43, "Rh": -0.43, "As": -0.5}, "charges_of_unlike_sites_e": {"As1": -0.72, "As2": -0.27}, "mean_basin_volumes_Å3": {"Sr": 18.6, "Rh": 19.5, "As": 23.6}}, "structure": {"cell": {"a": 4.454, "b": 16.814, "c": 4.555}, "sites": [["Sr", "4c", 0, 0.1055, 0.25], ["Rh", "4c", 0, 0.3133, 0.25], ["As", "4c", 0, 0.4584, 0.25], ["As", "4c", 0, 0.7469, 0.25]], "relaxed_in": "r²SCAN", "starting_structure": "a calculated one from the Alexandria database"}, "ground_state": {"method": "r²SCAN", "program": "our DFT code", "energy_above_hull_meV_per_atom": 38, "magnetic_order": "none"}, "run_times": {"this_property": ["Our DFT code, r²SCAN single point with Bader charges (8 atoms, 540 k-points): 28 s on 4 vCPUs (AMD EPYC)."]}}